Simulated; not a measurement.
{"formula": "Cu3NbSe3S", "space_group": "R3m", "property": "refractive index and optical absorption", "method": {"name": "r²SCAN by independent particles, moved to HSE06's gap, without excitons, local fields, phonons or spin–orbit coupling", "program": "dft", "known_error": "In our tests on 54 crystals with direct gaps over 1.2 eV, it missed the refractive index measured below the gap by 3% on average, while Abbe numbers were about a quarter too high, and absorption near the edge was often only half the measured."}, "notes": ["The onsets share the error of HSE06's gap. In our tests on nine compounds of Cu with an early transition metal, HSE06 was usually too wide, by 0.3 eV on average, and in two such oxides of Ag it was within 0.25.", "Coordinates of k are in the reciprocal axes of the conventional cell.", "The remaining notes are on the crystal's structure and ground state.", "r²SCAN puts Cu's and Ag's filled d levels too high, so such a compound's gap is typically 0.6 to 1.1 eV too narrow, and can close."], "caution": "Some of these results are doubtful; see the notes after them.", "structure": {"cell": {"a": 7.883, "c": 9.884}, "sites": [["Cu", "9b", 0.1635, 0.8365, 0], ["Nb", "3a", 0, 0, 0.1702], ["Se", "9b", 0.1693, 0.8307, 0.2502], ["S", "3a", 0, 0, 0.9359]], "relaxed_in": "r²SCAN", "starting_structure": "a calculated one from the Open Quantum Materials Database"}, "values": {"refractive_index_at_long_wavelengths": 2.66, "electronic_permittivity": 7.07, "refractive_index_at_589_nm": 2.92, "refractive_index_at_589_nm_by_polarisation": {"across c": 2.94, "along c": 2.89}, "birefringence_at_long_wavelengths": 0.042, "birefringence_at_589_nm": 0.058, "abbe_number": null, "onset_of_direct_absorption_at_1_per_μm_eV": 2.88, "onset_above_band_gap_eV": 0.65, "onset_of_direct_absorption_at_10_per_μm_eV": 3.03, "direct_absorption_at_589_nm_per_μm": 0, "efficiency_of_an_ideal_solar_cell_0.5_μm_thick_by_direct_absorption_percent": 4.7}, "ground_state": {"method": "r²SCAN", "program": "dft", "energy_above_hull_meV_per_atom": 0, "magnetic_order": "none"}, "notes_on_the_results": {"notes": ["Every transition is moved up by 0.77 eV, which makes the least direct gap 2.80 eV, as in HSE06. The band gap in HSE06 is 2.22 eV, and without phonons nothing is absorbed between the two.", "The transition across r²SCAN's least direct gap, at the zone-boundary point k = (0.5, 0, 0.5), is weak: its Kane energy 2|p|²/m is 0.04 eV, as a mean over polarisations (0.02 across c and 0.06 along c). The first transition at that point whose mean Kane energy is 1 eV or more lies 1.76 eV higher.", "The polarisations' onsets lie close together: their spread, from where one reaches 1 per μm to where all do, is 0.03 eV.", "Up to 10 eV, the mean ε₂, smoothed, has peaks of 9.6 at 3.5 eV, 12 at 4.4 eV, 7.8 at 6.9 eV and 5.8 at 8.3 eV.", "The mean index rises by 0.2841 from 656 to 486 nm, for an Abbe number of 6.8, which doesn't count, since with phonons the crystal would absorb some of that light across its indirect gap.", "Sunlight (AM1.5G) offers 10.2 mA/cm² above the band gap of 2.22 eV, of which a film 500 nm thick on a mirror, with no reflection at its front, absorbs 2.7 by direct transitions. With only the radiative loss of a perfect absorber with that gap, a film's efficiency would be 4.7%. With so indirect a gap a real film also absorbs with a phonon's help, as silicon does, and could be far more efficient."]}, "run_times": {"this_property": ["HSE06 single point with band energies (8 atoms, 54 k-points, bands at 4 k-points): 32 s on 16 vCPUs (AMD EPYC).", "r²SCAN single point with independent-particle optics, 2 runs (8 atoms, 108 k-points): 22 s (1 k-point for the optics, 19 empty bands) and 17 min (39 empty bands) on 4 vCPUs (AMD EPYC).", "Together these used 78 vCPU-minutes."]}}